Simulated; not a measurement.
{"formula": "La8Rh5Ag", "space_group": "I-4", "property": "relaxed structure and formation energy", "method": {"name": "r²SCAN", "program": "dft", "known_error": "On alloys and other crystals with few anions or none in our tests, it missed measured formation enthalpies by 0.05 eV per atom and volumes by 1.5% on average. Its competing phases and elements may have used any of our builds. Put on one zero, their energies agreed within 0.13 meV per atom in nine of ten, but about one magnetic run in fifty ended in another state."}, "notes": ["The hull is built from a list of measured and predicted phases of these elements, in the same method. Most of those were relaxed by a learned potential and then loosely by DFT, which in a few left the potential's cell as it was.", "In our tests the cohesive energies of 22 transition metals missed by 0.4 eV per atom on average, and a compound carries its elements' errors in proportion.", "The states at the Fermi level are averaged over about 0.1 eV.", "A label such as La1 counts that element's sites, in the structure's order.", "The formation energy is relative to double hcp La, fcc Rh and fcc Ag.", "Our list of phases has no other structure of this formula, so none was compared."], "values": {"formation_energy_eV_per_atom": -0.658, "energy_above_hull_meV_per_atom": 4, "cohesive_energy_eV_per_atom": 5.05, "band_gap_eV": 0.0, "states_at_fermi_level_per_eV_per_atom": 0.28, "unenhanced_sommerfeld_coefficient_mJ_per_K2_per_mol_of_atoms": 0.66, "density_g_per_cm3": 7.69, "volume_Å3_per_atom": 26.74, "magnetic_order": "none", "dimensions_of_bonding": 3, "is_polar": false, "nearest_neighbours_Å": {"La–Rh": 2.77, "La–Ag": 3.04}, "neighbours": {"La1": "5 Rh (3 at 2.82 to 2.92 and 2 at 3.40 to 3.64 Å), 1 Ag at 3.48 Å and 4 La at 3.65 to 3.83 Å", "La2": "5 Rh (2 at 2.77 to 2.87 and 3 at 3.39 to 3.42 Å), 1 Ag at 3.04 Å and 4 La at 3.55 to 3.80 Å", "Rh1": "8 La (4 at 2.86 and 4 at 3.42 Å)", "Rh2": "8 La (4 at 2.77 to 2.92 and 4 at 3.39 to 3.64 Å)", "Ag": "8 La (4 at 3.04 and 4 at 3.48 Å) [distorted triangular dodecahedron]"}, "lowest_mixture_of_other_formulas": [{"formula": "La5Rh3", "space_group": "P-1", "share_of_atoms": 0.381, "formation_energy_eV_per_atom": -0.67, "structure_is_from": "Alexandria"}, {"formula": "La4Rh3", "space_group": "I-43d", "share_of_atoms": 0.333, "formation_energy_eV_per_atom": -0.736, "structure_is_from": "the Materials Project"}, {"formula": "La2RhAg", "space_group": "P2_1/m", "share_of_atoms": 0.286, "formation_energy_eV_per_atom": -0.565, "structure_is_by_analogy": true}], "energy_above_that_mixture_meV_per_atom": 4}, "structure": {"cell": {"a": 9.176, "c": 8.892}, "sites": [["La", "8g", 0.052, 0.2979, 0.9238], ["La", "8g", 0.0611, 0.1833, 0.3286], ["Rh", "2a", 0, 0, 0], ["Rh", "8g", 0.1352, 0.2446, 0.6241], ["Ag", "2c", 0, 0.5, 0.25]], "relaxed_in": "r²SCAN", "before_relaxation": {"source": "a calculated one from the Alexandria database", "space_group": "I-4", "cell": {"a": 9.168, "c": 8.938}, "sites": [["La", "8g", 0.0551, 0.3009, 0.9262], ["La", "8g", 0.0625, 0.1809, 0.3249], ["Rh", "2a", 0, 0, 0], ["Rh", "8g", 0.1334, 0.2459, 0.6238], ["Ag", "2c", 0, 0.5, 0.25]]}}, "notes_on_the_results": {"notes": ["DFT reaches this structure both by itself and after a learned potential has taken the relaxation's first steps. No distortion of lower symmetry was looked for, except any that an order of spins or orbitals brings, so the crystal may be unstable against one.", "No lower state came from starting with parallel spins."]}, "run_times": {"relaxation_and_ground_state": ["The learned potential PET-MAD, first guess at the structure, which DFT may not use (14 atoms): 12 s on 4 vCPUs (Intel Xeon).", "r²SCAN single point, 3 runs (14 atoms): from 21 s (96 k-points, light settings) to 28 s (3×3×3 k-mesh, spin-polarised) on 4 vCPUs (AMD EPYC), summing to 75 s.", "r²SCAN single point, 3 runs (14 atoms): from 16 s (96 k-points, spin-polarised, light settings) to 22 s (256 k-points) on 16 vCPUs (AMD EPYC), summing to 55 s.", "r²SCAN relaxation, 2 runs (14 atoms): 14 s (45 k-points, 4 steps) and 20 s (96 k-points, 5 steps) on 16 vCPUs (AMD EPYC).", "r²SCAN single point with band energies (14 atoms, 108 k-points, bands at 87 k-points): 40 s on 16 vCPUs (AMD EPYC).", "Together these used 40 vCPU-minutes."]}}